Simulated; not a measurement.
{"fragment": "NbI5", "formula": "NbI5", "covered_by": "Si*, 21 in the cell, or 13.7 a nm²", "face": "NbSi₂(10-12)", "about": "Part of a network of reactions for the thermal atomic layer deposition of NbSi2 on itself. The slab was cut from the crystal at rev-vdW-DF2's lattice (a = 4.810, c = 6.607 Å), and is 7.6 Å thick, with its lowest 52% of atoms held and Si outermost. In rev-vdW-DF2 it had the lowest surface energy, by only 1 to 3%, of 24 endings of 6 low-index faces that aren't polar, each in its smallest cell, at chemical potentials midway between those of the film's equilibria with its two neighbouring solids. In rev-vdW-DF2's tests of this slab with Cl, CO and an adatom, a finer k-mesh than the energies' moved an energy of adsorption by up to 0.006 eV (0.5%), a wider cell (where the site was the same) by 0.01 eV (1.0%), and more held layers by 0.03 eV (2.5%), where the percentages are of those energies' mean size.", "method": "Plane-wave PAW DFT in our DFT code. rev-vdW-DF2 made the structures and vibrations, from starts that learned potentials proposed, and r²SCAN+rVV10, optB88-vdW and RPBE are single points on those structures. optB88-vdW is close kin to rev-vdW-DF2, so their agreement shows little. RPBE has no dispersion, so it binds large fragments too weakly, to the slab and to each other. A star marks what is adsorbed. Energies are electronic, with no zero-point energy unless they say so. PET-MAD ran with D3 dispersion. The slab is Nb27Si60, with its lowest 45 atoms held, in a cell of 1.53 nm² by 27.5 Å, with a dipole correction. Its k-mesh is 2×2 shifted for structures and 3×3 shifted for energies, which are extrapolated from a Gaussian smearing of 0.2 eV. Each energy had a search for lower electronic states. rev-vdW-DF2's also tested for a magnet, and the other methods have spin only where it found one. In a bond or a structure the slab's atoms are marked (s) and the layer's (l), and z is from the slab's highest atom under the layer alone. Atoms count as bonded within 1.22 times the sum of their covalent radii plus 0.1 Å, and hollows of different stacking aren't told apart. Wavenumbers are with the slab held still, so by the reduced mass the stretch of a bond to one of its atoms is too low, by up to about half where that atom is much the lighter. The layer is held still too, so the stretch of a heavy atom's bond to one of its light atoms can be several times too low. The layer serves as the surface. Its atoms stay near their places in the lowest arrangement found in which all touch the slab, and none of the slab's moves by over about 1.8 Å. Each energy is taken against that layer alone. Whatever the equation names is added to the whole layer. Whether such a layer would form, or last at a process's temperature, isn't tested here.", "the_layer_alone_in_rev-vdW-DF2": {"copies_by_their_bonds": {"Si to 1 Nb and 1 Si": 9, "Si to 1 Si": 4, "Si to 2 Nb and 2 Si": 2, "Si to 1 Nb and 3 Si": 2, "Si to 1 Nb and 2 Si": 2, "Si to 2 Nb and 1 Si": 1, "Si to 2 Si": 1}, "contacts_of_bonding_length_between_copies": {"Si–Si": 29}}, "known_errors": ["Against 9 binding energies of H, O and small molecules on Ru, Rh and Ir, derived from measurements, the mean absolute error was 0.33 eV (29% of the mean size) in rev-vdW-DF2, 0.49 (43%) in r²SCAN+rVV10, 0.33 (29%) in optB88-vdW and 0.29 (25%) in RPBE. In rev-vdW-DF2, all of them were too strong. RPBE's error is mostly that of NH₃ and two alkanes, which it binds too weakly or not at all. In rev-vdW-DF2, 7 differences between them of over 0.2 eV (0.61 on average) were 25% off, and 100% had the right sign. So rev-vdW-DF2 missed our pass mark (0.2 eV and 25%, with differences under 50% off and 85% right in sign). Trends between faces are barely tested. No measured case had a halogen, a precursor or a large ligand, or was on Mo or a compound.", "In all 26 whole reactions that were checked against tabulated enthalpies (of metal halides, carbonyls and RuO₄), all four methods put the way from the gaseous precursor to the film too far uphill, by a mean 1.6 to 1.9 eV a molecule (47% to 57% of the mean size). Their spread doesn't show this error, and how it's shared among the steps is unknown.", "That check is of clean faces. Among spectators only two values were checked, water's binding among O on Ru and CO's barrier to burning among O on Rh (with 0.44 of a layer, against the measured 0.5), and the mean absolute error was 0.18 eV (20% of the mean size) in rev-vdW-DF2, 0.33 (37%) in r²SCAN+rVV10, 0.18 (21%) in optB88-vdW and 0.27 (30%) in RPBE. These are too few for a pass.", "A lower arrangement may exist. A fragment that is no step's reactant has seldom had such a start.", "Of 161 random states and tops on covered faces, a search twice as long from another seed found one lower by over 0.1 eV for 29 (18%), by 1.12 eV at most, and only a higher one for 25. It found one for 1 of the 2 that had none.", "In 14 random cases with no spin in the narrower cells, VASP's r²SCAN+rVV10 gave the saddles' heights over their two ends within 0.008 eV of this program's on average (1.0% of their mean size), and 0.04 eV at worst."], "search": "The learned potential PET-MAD relaxed 112 starts, and then 96 changes to the lowest. The starts brought the free molecule down onto the layer, and as that could bond its centre to the surface, 72 more were docked. Another learned potential relaxed the lowest again, with more starts. DFT relaxed 3 of the proposed structures.", "reaction": "NbI5(g) → NbI5*", "its_energy_eV": {"covered": {"rev-vdW-DF2": -2.71, "r²SCAN+rVV10": -3.02, "optB88-vdW": -2.65, "RPBE": -0.82, "range": "2.20 eV, 96% of their mean size (0.37 eV without RPBE)", "signs": "agree"}, "clean": {"rev-vdW-DF2": -3.54, "r²SCAN+rVV10": -3.62, "optB88-vdW": -3.32, "RPBE": -1.53}}, "rise_from_the_clean_face_eV": {"rev-vdW-DF2": 0.84, "r²SCAN+rVV10": 0.59, "optB88-vdW": 0.67, "RPBE": 0.71, "range": "0.25 eV, 36% of their mean size (0.25 eV without RPBE)", "signs": "agree"}, "in_rev-vdW-DF2": {"bonded": "Nb to 3 Si; I to 1 Si (×4)", "bonded_on_the_clean_face": "Nb to 2 Nb and 4 Si; I to 1 Nb and 1 Si; I to 1 Nb; I to 1 Si (×2)", "bonds_to_the_slab_Å": {"Nb1–Si(l)": [2.65, 2.71, 2.73], "I2–Si(l)": [2.64], "I3–Si(l)": [2.59], "I5–Si(l)": [2.63], "I6–Si(l)": [2.74]}, "own_bonds_Å": {"Nb1–I2": 2.94, "Nb1–I3": 2.95, "Nb1–I4": 2.92, "Nb1–I5": 2.93, "Nb1–I6": 2.88}, "bader_charge_e": -0.62, "bader_charges_e": {"Nb1": 1.21, "I2": -0.34, "I3": -0.32, "I4": -0.46, "I5": -0.36, "I6": -0.34}, "work_function_eV": {"the_layer_alone": 4.68, "with_it": 5.1}, "moment_of_the_cell_μB": 0.72, "structure_Å": "Nb1 0.00 0.00 3.65; I2 2.71 0.04 4.78; I3 -0.11 2.94 3.46; I4 -0.31 0.92 6.40; I5 -0.15 -2.67 4.85; I6 -2.86 0.10 3.93; Si(l) -0.80 0.23 1.06; Si(l) 0.37 -2.34 2.29; Si(l) 1.71 0.03 1.62; Si(l) 3.76 -0.83 2.52; Si(l) -0.87 3.38 1.03; Si(l) -3.26 -0.35 1.26"}, "doubts": ["Some of these results are doubtful; see the notes after them."], "notes_on_the_results": {"doubts": ["NbI5* moves an atom of the slab or the layer by 1.3 Å, so it doesn't simply lie on the face as that was cut.", "In rev-vdW-DF2 3 of 6 starts of NbI5* on the clean face didn't stay as they were. The lowest of those became NbI3* + 2 I*, 0.77 eV below the given state, which may be short-lived.", "On PET-MAD 36 of 112 starts of NbI5* on the clean face broke up, so it may split as it lands. Its state is only the lowest that stayed whole."]}, "run_times": ["a search for a fragment's layers with the learned potential PET-MAD (120 atoms): 4,608 s on 16 vCPUs (AMD EPYC).", "anneals by molecular dynamics, and relaxations with a learned potential, and not DFT (108 atoms): 109 s on one shared H100.", "relaxations with a learned potential, and not DFT, 2 runs (108 to 114 atoms): 1 to 18 s each on one shared H100.", "rev-vdW-DF2 relaxation of a slab in our DFT code, 8 runs (108 to 114 atoms): 69 to 588 s each on 16 vCPUs (AMD EPYC, Intel Xeon).", "rev-vdW-DF2 single point on a slab in our DFT code, with a search for lower electronic states, 3 runs (108 atoms): 25 to 226 s each on 16 vCPUs (AMD EPYC).", "a search for a fragment's poses with the learned potential PET-MAD (114 atoms): 1,259 s on 16 vCPUs (AMD EPYC).", "r²SCAN+rVV10 single point on a slab in our DFT code, with a search for lower electronic states (108 atoms): 526 s on 16 vCPUs (Intel Xeon).", "optB88-vdW single point on a slab in our DFT code, with a search for lower electronic states (108 atoms): 140 s on 16 vCPUs (Intel Xeon).", "RPBE single point on a slab in our DFT code, with a search for lower electronic states (108 atoms): 109 s on 16 vCPUs (Intel Xeon).", "rev-vdW-DF2 single point on a slab in our DFT code, with a search for lower electronic states (114 atoms): 137 s on 32 vCPUs (AMD EPYC).", "rev-vdW-DF2 force constants of an adsorbate by finite differences in our DFT code (114 atoms): 1,168 s on 16 vCPUs (AMD EPYC).", "r²SCAN+rVV10 single point on a slab in our DFT code, with a search for lower electronic states (114 atoms): 191 s on 32 vCPUs (AMD EPYC).", "optB88-vdW single point on a slab in our DFT code, with a search for lower electronic states (114 atoms): 115 s on 32 vCPUs (AMD EPYC).", "RPBE single point on a slab in our DFT code, with a search for lower electronic states (114 atoms): 232 s on 32 vCPUs (Intel Xeon)."]}